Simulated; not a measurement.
{"film": "amorphous InGaZnO₄ (cooled at 3 K/ps)", "defect": "an oxygen vacancy", "method": "Plane-wave PAW DFT in VASP 6.6.1, with the potentials In_d, Ga_d_GW, Zn, O and H, at 450 eV, in a periodic amorphous cell of about 72 metal atoms, made self-consistent at the one k-point (¼, ¼, ¼). Each run begins with a rough one in PBEsol, which in a charged cell gives a BRMIX warning, as it starts from neutral atoms. Every run is a single point at a structure that r²SCAN relaxed in our DFT code, in a cell that a learned potential had quenched. A defect's structure is a minimum from a search about one site. It needn't be the lowest there, nor its charge the stable one. The cell has one defect for about 100 O, and a uniform background cancels any charge. Its O are matched to the perfect film's by the least movement, which also names any vacant site, and a distance from the defect is from the nearest of that site and its H. The O K edge is the absorption of X-rays by one O's 1s electron, in the dipole approximation, as the mean of three polarisations. The cell is made self-consistent, without spin, with a whole 1s electron or half of one taken from that O and from the cell, in the meta-GGA r²SCAN or LAK. With that density held, the empty levels are found at four special k-points. A line's energy is its level, plus the cost in total energy of the whole hole in the same functional, plus one constant for each method, which puts crystalline ZnO's highest peak at 537.6 eV, the median of seven published spectra, which span 1.1 eV. Lines are Gaussians, 1 eV wide at half height, and there are no vibrations or excitations of a second electron. Everything is for 528 to 548 eV. The edge is where the cross-section first reaches 0.25 Mb, the mean energy is weighted by it, and a peak is a maximum that stands out by 3% of the highest. An initial-state shift is the depth of r²SCAN's 1s level with no hole, less the mean in the perfect cell. For that, the levels of the half of the atoms that lie furthest from the defect are aligned with the perfect cell's. The O is the hydroxyl's, or at a vacancy the one within 4 Å whose level the vacancy changes most, up or down. It's compared with the O at the same site of the perfect film. A film's spectrum would be the mean over all its O. The initial-state shifts aren't corrected for the charged defect's periodic images or background. In, Ga and Zn count as bonded to O within 2.65, 2.35 and 2.5 Å, and to H within 2.45, 2.2 and 2.25, and H to O within 1.3.", "film's_making": "The film is modelled by 8 cubic, periodic and stoichiometric cells of 168 atoms, with no surface and no hydrogen of their own. A learned potential cooled each from a melt, at 3 K/ps from 1,900 to 700 K, at no pressure. r²SCAN relaxed the cells to zero pressure, though a cube keeps a shear stress of about 1 GPa, and aged them: it put a vacancy (neutral, and +2) or a proton at each O, or a hydride beside each metal atom, relaxed, undid that and relaxed again, and kept any form that was over 0.04 eV lower with no O–O or metal–metal bond. A wider search can still find lower ones. A sputtered or ALD film isn't made so, and its structure may differ.", "known_errors": "At three sites in r²SCAN with a whole hole, a 3×3×3 mesh in place of the four k-points changed the cross-section by 1% on average, and moved the edge and peaks by at most 0.1 eV, though a faint peak can come or go. No larger cell was tried, and no second code has repeated a spectrum.", "lab_check": "Six measured peaks of crystalline β-Ga₂O₃, In₂O₃ and Mg(OH)₂ were compared with our nearest ones. On the scale that we had fixed beforehand, from the highest peaks of ZnO and MgO, r²SCAN's with a whole hole were 1.0 eV off on average, or 30% of the peaks' spacing, which misses our bar of 15%. That matched different peaks of MgO, so after seeing the spectra we set the scale here on ZnO alone. On it the miss is 0.5 eV (15%) with a whole hole in either functional, which is no fresh test. Half a hole does as well on the oxides, but gives no separate first peak in the hydroxide. The heights weren't checked, and we found no measured spectrum of a film like these or of a defect.", "series": "O K edges: oxygen vacancies in amorphous InGaZnO₄ (cooled at 3 K/ps)", "cell": {"name": "cell 6, site 88", "atoms_with_no_defect": "In24 Ga24 Zn24 O96", "side_Å": 12.9, "film's_density_g/cm³": 5.88}, "charge": "+2", "metals_about_the_vacant_site_in_the_perfect_film": "In2Ga", "atoms_within_4_Å_of_the_defect_or_described_below,_by_their_numbers_in_this_cell,_xyz_in_Å": "the vacant site: 0.00 0.00 0.00; O 95: 0.55 -0.83 -1.06; O 145: -0.06 -0.26 1.78; In 10: 1.73 -0.63 0.77; Ga 41: -1.73 0.47 1.07; Ga 39: 1.27 0.56 -2.08; O 166: 2.21 1.16 -0.40; In 15: -1.18 -2.06 -1.26; O 74: -2.60 -0.84 0.13; O 77: -2.32 1.88 -0.01; O 89: 0.18 1.94 -2.56; O 122: -0.86 -2.92 1.09; Ga 42: 1.88 2.63 0.70; O 113: 0.22 3.33 0.45; O 108: -2.16 -0.54 -2.64; Zn 54: -3.12 0.76 -1.46; In 1: -1.05 3.14 -1.24; In 4: 0.01 1.24 3.34; O 81: -1.99 1.27 2.68; O 159: 1.99 1.89 2.40; O 164: 3.42 -1.35 -0.37; Zn 63: -0.75 -1.97 3.06; O 144: 0.95 -3.71 -0.85; O 125: 0.75 -0.37 -3.90", "about_this_form": ["A wider search in r²SCAN has since found a lower form at this site and charge."], "O": "atom 145", "is": "the most changed O within 4 Å", "neighbours_(and_how_many_O_each_metal_has)": "Ga at 1.96 Å (4 O), In at 2.09 Å (5 O), In at 2.17 Å (5 O), Zn at 2.25 Å (5 O)", "from_the_defect_Å": 1.8, "in_the_perfect_film": "Zn at 2.02 Å (4 O), In at 2.07 Å (6 O), Zn at 2.10 Å (5 O), In at 2.12 Å (5 O)", "moved_from_there_Å": 1.42, "initial-state_shift_in_r²SCAN_eV": 0.66, "of_which_the_change_from_the_perfect_film_eV": 0.89, "absorption_in_the_perfect_film": {"cross-section_in_Mb_at_every_0.5_eV_from_528_eV": {"r²SCAN, whole hole": "0.00 0.00 0.00 0.00 0.01 0.04 0.11 0.26 0.52 0.77 0.81 0.78 0.81 0.75 0.63 0.55 0.55 0.56 0.50 0.49 0.56 0.63 0.65 0.64 0.69 0.78 0.80 0.77 0.74 0.66 0.53 0.46 0.48 0.48 0.44 0.41 0.38 0.35 0.34 0.34 0.33", "r²SCAN, half a hole": "0.00 0.00 0.00 0.01 0.03 0.08 0.16 0.32 0.55 0.78 0.84 0.84 0.88 0.83 0.70 0.63 0.67 0.61 0.55 0.57 0.64 0.68 0.68 0.71 0.80 0.89 0.90 0.91 0.92 0.80 0.66 0.65 0.67 0.63 0.57 0.51 0.46 0.43 0.43 0.44 0.38", "LAK, whole hole": "0.00 0.00 0.00 0.00 0.01 0.05 0.13 0.28 0.55 0.78 0.81 0.80 0.79 0.67 0.56 0.52 0.53 0.53 0.47 0.47 0.52 0.60 0.62 0.62 0.66 0.76 0.79 0.75 0.71 0.64 0.52 0.45 0.47 0.47 0.43 0.40 0.37 0.34 0.34 0.34 0.33"}, "peaks_in_eV_(and_Mb)": {"r²SCAN, whole hole": "532.8 (0.82), 534.0 (0.82), 536.3 (0.57), 540.8 (0.80), 544.3 (0.49)", "r²SCAN, half a hole": "534.0 (0.88), 536.0 (0.67), 541.8 (0.93), 543.9 (0.67)", "LAK, whole hole": "532.8 (0.81), 536.2 (0.54), 540.8 (0.79)"}, "edge_eV": {"r²SCAN, whole hole": 531.49, "r²SCAN, half a hole": 531.31, "LAK, whole hole": 531.42}, "mean_energy_eV": {"r²SCAN, whole hole": 538.94, "r²SCAN, half a hole": 539.17, "LAK, whole hole": 538.91}}, "absorption_with_the_defect": {"cross-section_in_Mb_at_every_0.5_eV_from_528_eV": {"r²SCAN, whole hole": "0.00 0.00 0.00 0.00 0.00 0.01 0.04 0.11 0.30 0.72 1.18 1.37 1.22 0.89 0.67 0.57 0.53 0.44 0.41 0.43 0.46 0.51 0.57 0.60 0.58 0.59 0.66 0.66 0.58 0.55 0.53 0.46 0.41 0.40 0.41 0.39 0.34 0.31 0.32 0.33 0.35", "r²SCAN, half a hole": "0.00 0.00 0.00 0.00 0.00 0.02 0.07 0.17 0.35 0.70 1.14 1.32 1.26 1.13 0.93 0.81 0.65 0.54 0.54 0.55 0.55 0.59 0.65 0.65 0.65 0.71 0.77 0.73 0.71 0.74 0.69 0.57 0.50 0.49 0.48 0.44 0.38 0.36 0.37 0.40 0.40", "LAK, whole hole": "0.00 0.00 0.00 0.00 0.00 0.01 0.05 0.13 0.35 0.81 1.23 1.35 1.10 0.78 0.61 0.54 0.51 0.43 0.40 0.42 0.44 0.49 0.54 0.57 0.55 0.57 0.62 0.63 0.56 0.54 0.52 0.46 0.41 0.41 0.41 0.39 0.34 0.32 0.32 0.33 0.35"}, "peaks_in_eV_(and_Mb)": {"r²SCAN, whole hole": "533.5 (1.37), 541.3 (0.67)", "r²SCAN, half a hole": "533.5 (1.32), 541.0 (0.77)", "LAK, whole hole": "533.4 (1.35), 541.3 (0.64)"}, "edge_eV": {"r²SCAN, whole hole": 531.91, "r²SCAN, half a hole": 531.76, "LAK, whole hole": 531.83}, "mean_energy_eV": {"r²SCAN, whole hole": 538.54, "r²SCAN, half a hole": 538.68, "LAK, whole hole": 538.53}}, "change_from_the_perfect_film_eV": {"edge": {"r²SCAN, whole hole": 0.43, "r²SCAN, half a hole": 0.45, "LAK, whole hole": 0.41}, "mean energy": {"r²SCAN, whole hole": -0.4, "r²SCAN, half a hole": -0.49, "LAK, whole hole": -0.38}}, "run_times": ["r²SCAN ground state, with core levels and field gradients, in VASP, 2 runs (167 to 168 atoms): 721 to 799 s each on 16 vCPUs (AMD EPYC).", "r²SCAN single point with a core hole, and its absorption at that density, in VASP, 2 runs (167 to 168 atoms): 1,707 to 1,724 s each on 16 vCPUs (AMD EPYC, Intel Xeon).", "r²SCAN single point with half a core hole, and its absorption at that density, in VASP, 2 runs (167 to 168 atoms): 1,686 to 2,163 s each on 16 vCPUs (AMD EPYC).", "LAK single point with a core hole, and its absorption at that density, in VASP, 2 runs (167 to 168 atoms): 2,136 to 3,601 s each on 16 vCPUs (AMD EPYC).", "LAK ground state, with core levels and field gradients, in VASP, 2 runs (167 to 168 atoms): 1,040 to 1,612 s each on 16 vCPUs (AMD EPYC)."]}